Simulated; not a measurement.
{"formula": "MnPt", "space_group": "P4/mmm", "property": "relaxed structure and ground state", "method": {"name": "PBEsol", "program": "VASP 6.6.1", "in_general": "The crystal is relaxed with density functional theory in VASP, a plane-wave PAW code, using PBEsol, a GGA functional, with spin. DFT starts from a learned potential's guess (PET-MAD or PET-OMat) where that lies near the starting structure, and from the starting structure too where the guess goes far. A few collinear magnetic orders are tried wherever a moment survives, and the relaxation keeps the starting symmetry unless such an order lowers it. All this is at 0 K, for perfectly ordered crystals, without zero-point energy, spin–orbit coupling, a Hubbard U or long-range dispersion forces. VASP gives the energies, forces and stresses, and our own optimiser moves the atoms and the cell, with the stress corrected for the finite cutoff."}, "values": {"volume_Å3_per_atom": 13.96, "density_g_per_cm3": 14.87, "formation_energy_eV_per_atom": -0.38, "band_gap_eV": 0.0, "magnetic_order": "antiferromagnetic", "net_spin_moment_μB_per_formula_unit": 0.0, "largest_atomic_spin_moment_μB": 3.53}, "structure": {"cell": {"a": 2.754, "c": 3.681}, "sites": [["Mn", "1a", 0, 0, 0], ["Pt", "1d", 0.5, 0.5, 0.5]], "relaxed_in": "PBEsol", "starting_structure": "a measured one from the Crystallography Open Database", "before_relaxation": {"space_group": "P4/mmm", "cell": {"a": 2.83, "c": 3.66}, "sites": [["Mn", "1a", 0, 0, 0], ["Pt", "1d", 0.5, 0.5, 0.5]]}}, "measured": ["Measured at an unlisted temperature: a = 2.830 Å and c = 3.660 Å (Philosophical Magazine, Serie 8 10, 291, 1964; COD 1523307). The relaxed volume is 4.8% smaller."], "notes_on_the_results": {"notes": ["Relaxed MnPt: space group P4/mmm, 2 atoms in the primitive cell, 13.96 Å³ per atom, 14.87 g/cm³", "Neighbours: Mn has 8 Pt at 2.68 Å and 4 Mn at 2.75 Å [cuboctahedron]. Pt has 8 Mn at 2.68 Å and 4 Pt at 2.75 Å [cuboctahedron].", "Formation energy: −0.380 eV per atom, from α-Mn (space group I-43m, taken as ferrimagnetic, unlike the real metal) and fcc Pt (space group Fm-3m).", "Magnetism: antiferromagnetic, with no net moment. Spins are opposed in all of the Mn–Mn pairs at 2.75 Å and in none at 3.68 Å. The spins form alternating (110) layers, 1.9 Å apart. The moments within atomic spheres, whose radii are about 0.4 of each atom's shortest bond and so grow with it, are Mn ±3.53 μB.", "This is the lowest state found from 14 collinear starts. On one structure close to the final one, rougher runs with fewer k-points give the states these energies in meV per Mn, by the share of Mn–Mn pairs that are opposed: this order (all at 2.75 Å and none at 3.68 Å), −419; all at 2.75 Å and all at 3.68 Å, −340; none at 2.75 Å and all at 3.68 Å, −87; half at 2.75 Å and all at 3.68 Å, −85; parallel, 0. With each relaxed and with the full k-points, this state lies 377 meV per Mn below parallel spins.", "Band gap (PBEsol): none, so it is a metal. Its electrons could fill whole bands, but these overlap the next by at least 1.70 eV. The density of states at the Fermi level, averaged over about 0.1 eV, is 0.13 per eV per atom."]}, "run_times": {"this_calculation": ["VASP, PBEsol single point, 21 runs (spin-polarised, light settings): from 9 s (2 atoms, 150 k-points) to 2.6 min (8 atoms, 384 k-points) on 16 vCPUs, summing to 12 min.", "The learned potential PET-OMat, finite-difference Hessian to precondition DFT's relaxation, 5 runs: from 8 s (4 atoms) to 11 s (2 atoms) on 4 vCPUs (Intel Xeon), summing to 45 s.", "VASP, PBEsol relaxation, 5 runs (spin-polarised): from 48 s (2 atoms, 1,536 k-points, 3 steps) to 4.1 min (4 atoms, 1,936 k-points, 4 steps) on 16 vCPUs, summing to 11 min.", "VASP, PBEsol single point with band energies (4 atoms, 1,936 k-points, bands at 207 k-points, spin-polarised): 82 s on 16 vCPUs (Intel Xeon).", "Together these used 6.6 vCPU-hours."]}}